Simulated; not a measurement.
{"formula": "Tl3BaMn2F9", "space_group": "P-3m1", "property": "electric field gradients and quadrupole couplings", "method": {"name": "r²SCAN+U (U = 1.7 eV on Mn)", "program": "dft", "known_error": "In our tests on 74 crystals, none a known magnet or with a U, 83 quadrupole couplings lay typically 10% from the measured ones, but small ones can be far off, and in four salts with nearly degenerate d orbitals Fe's Mössbauer splittings were mostly 1.6 to 3 times too large."}, "notes": ["The gradients are for atoms at rest. Vzz is the tensor's principal value of largest size. A coupling is the size of eQVzz/h, for the isotope's tabulated quadrupole moment Q (Stone, IAEA, INDC(NDS)-0833, 2021). A site's number counts its element's sites in the structure's order.", "Spin–orbit coupling is left out, which can move the gradients at and beside Tl. In our tests it moved some heavy elements' by next to nothing, and Bi's in Bi₂Se₃ by over half.", "We haven't compared a gradient at Tl1 and Tl2 with measurement, so the known error doesn't cover it.", "The gradients are those of the magnetic state, whose order, uneven filling of the orbitals or slight distortion can give a site a gradient or an asymmetry that the structure's symmetry forbids. Where it makes a site's atoms differ, the largest is given. An NQR line leaves out the hyperfine field of that order, which would split it.", "The remaining notes are on the crystal's structure and ground state.", "In our tests on five chlorides and bromides, the gap in r²SCAN with a U was up to 1.5 eV too narrow. We have tested no fluoride, whose gap may be several eV too narrow.", "With spin–orbit coupling a gap in r²SCAN+U is usually too narrow, so it needn't be nearer the real one than the gap without.", "r²SCAN+U can choose the wrong magnetic order, or give one to a crystal that really has none."], "caution": "The crystal's structure or ground state is in some doubt; see the notes after the results.", "values": {"sites": {"Tl1": {"Vzz_1e21_V_per_m2": -3.03, "asymmetry": 0.0}, "Tl2": {"Vzz_1e21_V_per_m2": -1.0, "asymmetry": 0.0}, "Ba": {"Vzz_1e21_V_per_m2": -23.4, "asymmetry": 0.0, "isotope": "137Ba", "quadrupole_coupling_size_MHz": 133, "highest_NQR_line_MHz": 66.7}, "Mn": {"Vzz_1e21_V_per_m2": 1.24, "asymmetry": 0.0, "Vzz_axis": "along c", "isotope": "55Mn", "quadrupole_coupling_size_MHz": 9.91, "highest_NQR_line_MHz": 2.97}, "F1": {"Vzz_1e21_V_per_m2": 4.49, "asymmetry": 0.72}, "F2": {"Vzz_1e21_V_per_m2": 2.51, "asymmetry": 0.49}}}, "structure": {"cell": {"a": 6.131, "c": 8.423}, "sites": [["Tl", "1a", 0, 0, 0], ["Tl", "2d", "1/3", "2/3", 0.2522], ["Ba", "1b", 0, 0, 0.5], ["Mn", "2d", "1/3", "2/3", 0.8454], ["F", "3e", 0.5, 0, 0], ["F", "6i", 0.1697, 0.8303, 0.7155]], "relaxed_in": "r²SCAN+U (U = 1.7 eV on Mn)", "starting_structure": "a calculated one from the Alexandria database"}, "ground_state": {"method": "r²SCAN+U", "program": "dft", "energy_above_hull_meV_per_atom": 58, "magnetic_order": "antiferromagnetic"}, "notes_on_the_results": {"notes": ["By Löwdin's projections, Mn's d orbitals hold 5.20 electrons, and dxy + dx²−y² − (dxz + dyz)/2 − dz² is +0.01, with z along the axis of Vzz. These counts move charge from anions to cations, so they compare only between sites with like neighbours, and to about 0.03 electron. A positive imbalance makes Vzz more positive, but uneven p orbitals, which aren't counted, often outweigh it.", "The remaining notes are on the crystal's structure and ground state.", "In rougher runs, whose k-points may differ, another magnetic order lies only 2.5 meV per Mn above the one that is given, and has a gap in r²SCAN+U that is about 0.5 eV narrower."]}, "run_times": {"this_property": ["r²SCAN+U single point with electric field gradients (15 atoms, 144 k-points, spin-polarised): 1.7 min on 4 vCPUs (Intel Xeon).", "r²SCAN+U single point (15 atoms, 144 k-points, spin-polarised): 86 s on 4 vCPUs (Intel Xeon).", "Together these used 13 vCPU-minutes."]}}